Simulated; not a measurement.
{"formula": "Cs3AlTe3", "space_group": "P2_1/c", "property": "surface energy and band edges", "of": {"face": "(0 1 0)", "termination": "Cs, with Te at 0.28 Å beneath it as cut"}, "method": {"name": "r²SCAN+rVV10 on a slab, with HSE06 for the band edges that are marked so", "program": "dft", "known_error": "In our tests on ten faces, ionisation energies were on average 0.4 eV off in HSE06 and 0.8 in r²SCAN, and up to 1.1 and 1.7 too low (MgO), and seven faces' affinities 0.3 and 0.4 eV off on average, and up to 0.9 and 1.2; the surface energy is untested."}, "notes": ["The band edges are the crystal's own, and leave out the face's states in the gap.", "The cut breaks 11.5 Cs–Te (3.70 to 4.25 Å) bonds per nm², for the two new faces together.", "The slab is bare and stoichiometric. A learned potential (PET-OMat) chose its cut and starting positions, from which r²SCAN+rVV10 relaxed it, with its middle held. A reconstruction may have been missed.", "The remaining notes are on the crystal's structure and ground state.", "The gap in r²SCAN+rVV10 is typically 20 to 30% too narrow, by our tests.", "With spin–orbit coupling a gap in r²SCAN+rVV10 is usually too narrow, so it needn't be nearer the real one than the gap without."], "caution": "Some of these results are doubtful; see the notes after them.", "values": {"surface_energy_J_per_m2": 0.23, "ionisation_energy_eV": 4.09, "electron_affinity_eV": 1.46, "ionisation_energy_hse06_eV": 4.37, "electron_affinity_hse06_eV": 1.3, "gap_at_face_eV": 2.49, "filled_surface_states_above_valence_top_eV": 0.14, "tensile_surface_stress_averaged_over_directions_N_per_m": 0.1, "outer_atoms_move_out_from_slab_middle_A": {"Cs": -0.13}}, "structure": {"cell": {"a": 9.04, "b": 14.28, "c": 11.875, "beta": 125.96}, "sites": [["Cs", "4e", 0.1239, 0.1232, 0.4896], ["Cs", "4e", 0.1445, 0.0825, 0.8861], ["Cs", "4e", 0.3795, 0.6853, 0.5879], ["Al", "4e", 0.4304, 0.0602, 0.3401], ["Te", "4e", 0.1405, 0.1659, 0.1925], ["Te", "4e", 0.3595, 0.6099, 0.8887], ["Te", "4e", 0.3865, 0.5634, 0.2656]], "relaxed_in": "r²SCAN+rVV10", "starting_structure": "a measured one from the Crystallography Open Database", "slab": {"atoms": 56, "thickness_A": 28.6, "surface_cell": {"a": 9.04, "b": 9.83, "gamma": 77.9}}}, "ground_state": {"method": "r²SCAN+rVV10", "program": "dft", "energy_above_hull_meV_per_atom": 0, "magnetic_order": "none"}, "notes_on_the_results": {"notes": ["The values leave out spin–orbit coupling, which takes the crystal's gap from 2.63 to 2.53 eV, and can move both band edges.", "Another cut of this face, which the learned potential puts about as low or lower, wasn't calculated to the end or failed a check.", "The remaining notes are on the crystal's structure and ground state.", "The ground state's band edges weren't searched for again with spin–orbit coupling, so its gap with that may be too wide."]}, "run_times": {"this_property": ["The learned potential PET-OMat, first guess at the structure, which DFT may not use (28 atoms): 12 s on 4 vCPUs (Intel Xeon).", "The learned potential PET-OMat, screening and relaxations of candidate slabs, 3 runs (at most 128 atoms): from 76 s (1 face) to 7.5 min (15 faces) on 16 vCPUs (AMD EPYC), summing to 11 min.", "r²SCAN+rVV10 relaxation in a fixed cell, 9 runs (4 k-points, cell with vacuum): from 32 s (28 atoms, 5 steps) to 4.4 min (84 atoms, 5 steps) on 16 vCPUs (Intel Xeon), summing to 17 min.", "r²SCAN+rVV10 single point, 15 runs: from 15 s (28 atoms, 18 k-points) to 3.3 min (84 atoms, 6 k-points, cell with vacuum) on 16 vCPUs, summing to 15 min.", "r²SCAN+rVV10 single point with band energies, 6 runs: from 18 s (28 atoms, 8 k-points, bands at 1 k-point) to 6.9 min (84 atoms, 6 k-points, bands at 12 k-points, cell with vacuum) on 16 vCPUs, summing to 20 min.", "HSE06 single point with band energies (28 atoms, 4 k-points, bands at 4 k-points): 1.7 min on 32 vCPUs (Intel Xeon).", "HSE06 single point, 3 runs (cell with vacuum): from 1.7 min (28 atoms, 4 k-points) to 4.2 min (56 atoms, 2 k-points) on 16 vCPUs (Intel Xeon), summing to 9.4 min.", "Together these used 20 vCPU-hours.", "These runs were for 5 cuts of its faces together."]}}